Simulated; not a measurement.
{"formula": "MoCr2Ni9", "space_group": "P4/mmm", "property": "electric field gradients and quadrupole couplings", "method": {"name": "r²SCAN", "program": "our DFT code", "known_error": "In our tests on 74 crystals, none a known magnet or with a U, 83 quadrupole couplings lay typically 10% from the measured ones, but small ones can be far off, and in four salts with nearly degenerate d orbitals Fe's Mössbauer splittings were mostly 1.6 to 3 times too large."}, "notes": ["The gradients are for atoms at rest. Vzz is the tensor's principal value of largest size. A coupling is the size of eQVzz/h, for the isotope's tabulated quadrupole moment Q (Stone, IAEA, INDC(NDS)-0833, 2021). A site's number counts its element's sites in the structure's order.", "The gradient at Ni1, Ni2, Ni3 and Ni4 is less sure than the known error says. In our repeats of gradients over 0.3 × 10²¹ V/m² that passed our other checks, our DFT code's and VASP's sizes differed by over a quarter at 17 of 48 sites of Ni and 12 of 44 of Ir, against 4% of all others.", "The gradients are those of the magnetic state, whose order, uneven filling of the orbitals or slight distortion can give a site a gradient or an asymmetry that the structure's symmetry forbids. Where it makes a site's atoms differ, the largest is given. An NQR line leaves out the hyperfine field of that order, which would split it.", "The remaining notes are on the crystal's structure and ground state.", "r²SCAN puts the magnetic metals Cr, Fe and Co too low in energy beside many of their compounds, so one that has been made can seem unstable, most of all where that element is among its competing phases.", "r²SCAN can give a metal moments that are too large, or that the real one lacks, and can choose the wrong order."], "caution": "Some of these results are doubtful; see the notes after them.", "values": {"sites": {"Mo": {"Vzz_1e21_V_per_m2": 1.14, "asymmetry": 0.0, "isotope": "95Mo", "quadrupole_coupling_size_MHz": 0.608, "highest_NQR_line_MHz": 0.183}, "Cr": {"Vzz_1e21_V_per_m2": -0.5, "asymmetry": 0.0, "Vzz_axis": "along c", "isotope": "53Cr", "quadrupole_coupling_size_MHz": 1.8, "highest_NQR_line_MHz": 0.901}, "Ni1": {"Vzz_1e21_V_per_m2": -2.74, "asymmetry": 0.0, "isotope": "61Ni", "quadrupole_coupling_size_MHz": 10.7, "highest_NQR_line_MHz": 5.36}, "Ni2": {"Vzz_1e21_V_per_m2": -3.0, "asymmetry": 0.02, "isotope": "61Ni", "quadrupole_coupling_size_MHz": 11.7, "highest_NQR_line_MHz": 5.87}, "Ni3": {"Vzz_1e21_V_per_m2": -2.1, "asymmetry": 0.0, "isotope": "61Ni", "quadrupole_coupling_size_MHz": 8.22, "highest_NQR_line_MHz": 4.11}, "Ni4": {"Vzz_1e21_V_per_m2": -1.86, "asymmetry": 0.13, "isotope": "61Ni", "quadrupole_coupling_size_MHz": 7.28, "highest_NQR_line_MHz": 3.65}}}, "structure": {"cell": {"a": 3.562, "c": 10.655}, "sites": [["Mo", "1a", 0, 0, 0], ["Cr", "2g", 0, 0, 0.3391], ["Ni", "1c", 0.5, 0.5, 0], ["Ni", "2e", 0, 0.5, 0.5], ["Ni", "2h", 0.5, 0.5, 0.3329], ["Ni", "4i", 0, 0.5, 0.1661]], "relaxed_in": "r²SCAN", "starting_structure": "a calculated one from the Alexandria database"}, "ground_state": {"method": "r²SCAN", "program": "our DFT code", "energy_above_hull_meV_per_atom": 41, "magnetic_order": "ferromagnetic"}, "notes_on_the_results": {"notes": ["By Löwdin's projections, Cr's d orbitals hold 5.10 electrons, and dxy + dx²−y² − (dxz + dyz)/2 − dz² is −0.02, with z along the axis of Vzz. These counts move charge from anions to cations, so they compare only between sites with like neighbours, and to about 0.03 electron. A positive imbalance makes Vzz more positive, but uneven p orbitals, which aren't counted, often outweigh it.", "At Mo, Ni1, Ni2, Ni3 and Ni4, a coarser mesh of k-points may change the gradient by up to a quarter, or by 0.04 × 10²¹ V/m² where it is small."]}, "run_times": {"this_property": ["Our DFT code, r²SCAN single point with electric field gradients, 2 runs (12 atoms, spin-polarised): 42 s (1,296 k-points) and 1.9 min (726 k-points) on 16 vCPUs.", "Our DFT code, r²SCAN single point (12 atoms, 784 k-points, spin-polarised): 92 s on 16 vCPUs (Intel Xeon).", "Together these used 66 vCPU-minutes."]}}